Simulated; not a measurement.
{"formula": "Zn(IO3)(OH)", "space_group": "Cc", "property": "effective masses", "method": {"name": "r²SCAN+rVV10 without spin–orbit coupling or phonons, as the bare bands' conductivity masses, averaged over each edge's carriers at 300 K", "program": "The DFT code and BoltzTraP2 26.3.1", "known_error": "In our tests against HSE06 with spin–orbit coupling, r²SCAN's mean masses were 8% off for the electrons of 12 semiconductors and 13% off for the holes of nine, which were mostly too light."}, "notes": ["A carrier's mass is the harmonic mean over directions.", "The distance to the next band is the least at one k-point, among the states within 0.1 eV of the edge.", "Spin–orbit coupling on its heavy atoms can change the masses markedly.", "Coordinates of k are in the reciprocal axes of the conventional cell.", "The remaining notes are on the crystal's structure and ground state.", "The gap in r²SCAN+rVV10 is typically 20 to 30% too narrow, by our tests."], "caution": "Some of these results are doubtful; see the notes after them.", "structure": {"cell": {"a": 5.522, "b": 11.221, "c": 6.261, "beta": 96.69}, "sites": [["Zn", "4a", 0, 0.0451, 0], ["H", "4a", 0.2035, 0.4356, 0.7538], ["I", "4a", 0.3845, 0.1808, 0.7186], ["O", "4a", 0.1517, 0.343, 0.406], ["O", "4a", 0.1518, 0.1927, 0.9026], ["O", "4a", 0.3267, 0.0278, 0.6291], ["O", "4a", 0.3799, 0.4301, 0.7813]], "relaxed_in": "r²SCAN+rVV10", "starting_structure": "a calculated one from the Materials Project"}, "values": {"electron_mass_mₑ": 1.7, "electron_masses_by_direction_mₑ": {"at 16° from [10−1]": 0.95, "at 23° from the normal to the bc plane": 2.1, "along b": 3.9}, "electron_mass_within_layers_mₑ": 1.3, "electron_density_of_states_mass_mₑ": 2.0, "effective_density_of_conduction_states_at_300_K_per_cm3": 6.9e+19, "conduction_bottom_at": "Γ", "distance_to_the_next_conduction_band_eV": 0.34, "hole_mass_mₑ": 2.1, "hole_masses_by_direction_mₑ": {"at 5° from [101]": 1.1, "along b": 2.5, "at 2° from [10−1]": 7.2}, "hole_mass_within_layers_mₑ": 1.9, "hole_density_of_states_mass_mₑ": 4.4, "effective_density_of_valence_states_at_300_K_per_cm3": 2.3e+20, "valence_top_at": "near k = (0.5, 0, 0.18)", "distance_to_the_next_valence_band_eV": 0.04}, "ground_state": {"method": "r²SCAN+rVV10", "program": "dft", "energy_above_hull_meV_per_atom": 56, "magnetic_order": "none"}, "notes_on_the_results": {"notes": ["With spin–orbit coupling the conduction bottom is at a point near k = (0, 0.17, 0), so the electrons' masses may differ from these.", "The remaining notes are on the crystal's structure and ground state.", "Another structure of this formula, in space group Cc too but with its atoms arranged differently, lies 6 meV per atom below the crystal."]}, "run_times": {"this_property": ["r²SCAN+rVV10 single point with band energies, 5 runs (14 atoms, 48 k-points): from 15 s (bands at 297 k-points) to 24 s (bands at 320 k-points) on 16 vCPUs (AMD EPYC), summing to 86 s.", "r²SCAN+rVV10 single point with band energies (14 atoms, 48 k-points, bands at 1 k-point): 10 s on 4 vCPUs (AMD EPYC).", "BoltzTraP2, band interpolation and Boltzmann transport (14 atoms, 4 bands, 614 irreducible k-points): 8 s on 4 vCPUs (Intel Xeon).", "Together these used 24 vCPU-minutes."]}}